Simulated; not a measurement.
{"formula": "Mn5S8", "space_group": "F-43m", "property": "magnetic ground state among collinear orders", "method": {"name": "r²SCAN", "program": "dft", "known_error": "On metals of V to Ni other than oxides and halides in our tests, it told rightly whether a magnet has a net moment or is an antiferromagnet in 82 of 96, made strong magnets' net moments 14% too large on average, and gave moments to 13 of 22 that have no magnetic order. Its competing phases and elements may have used any of our builds. Put on one zero, their energies agreed within 0.13 meV per atom in nine of ten, but about one magnetic run in fifty ended in another state."}, "notes": ["The moments are spins alone, and a site's is that within a sphere whose radius is about 0.4 of its atom's shortest bond.", "A label such as Mn1 counts that element's sites, in the structure's order.", "The polarisation is averaged over about 0.1 eV.", "Without a U, r²SCAN can turn an insulating sulfide or selenide with moments into a metal, as r²SCAN did GaV₄S₈ in our tests, though most such metals had no gap in HSE06 either.", "r²SCAN can give a metal moments that are too large, or that the real one lacks, and can choose the wrong order.", "r²SCAN's large moments on Mn made several metals' volumes over 5% too large in our tests."], "caution": "Some of these results are doubtful; see the notes after them.", "structure": {"cell": {"a": 9.941}, "sites": [["Mn", "4a", 0, 0, 0], ["Mn", "16e", 0.3801, 0.3801, 0.3801], ["S", "16e", 0.1359, 0.1359, 0.1359], ["S", "16e", 0.6174, 0.6174, 0.6174]], "relaxed_in": "r²SCAN", "starting_structure": "a calculated one from the Alexandria database"}, "values": {"magnetic_order": "ferrimagnetic", "kind_of_order_is_decided_in_this_method": false, "net_moment_μB_per_formula_unit": 9.0, "magnetisation_T": 0.43, "site_moments_μB": {"Mn1": -3.96, "Mn2": 3.4, "S1": -0.06, "S2": -0.17}, "spin_polarisation_at_fermi_level_percent": 100, "whole_band_gap_of_the_insulating_spin_eV": 0.54, "list_of_orders": [{"order": "parallel spins", "energy_meV_per_magnetic_atom": 0}, {"order": "the ground state's order (spins opposed in none of the Mn2–Mn2 pairs at 3.34 Å, none at 3.71 Å and all of the Mn1–Mn2 pairs at 4.16 Å)", "energy_meV_per_magnetic_atom": 3.5}, {"order": "spins opposed in half of the Mn2–Mn2 pairs at 3.34 Å, none at 3.71 Å and 1/4 of the Mn1–Mn2 pairs at 4.16 Å", "energy_meV_per_magnetic_atom": 12.3}]}, "ground_state": {"method": "r²SCAN", "program": "dft", "energy_above_hull_meV_per_atom": 34}, "notes_on_the_results": {"notes": ["By their coarse meshes of k-points, the list's energies can be several meV off.", "The magnetic order is undecided, since the lowest states are too close to rank with confidence. One of them has a net moment of 19.0 μB per formula unit, and the values are for another. Spins are parallel out to 3.66 Å, and opposed in all of the Mn1–Mn2 pairs at 4.14 Å.", "This is the lowest state found from 12 collinear starts. The list's distances and energies, per Mn, are from rougher runs with fewer k-points, on the structure relaxed from parallel spins. With the two compared states relaxed and with the full k-points, this state lies 4.0 meV per Mn below parallel spins. The list leaves out further states, from +19.4 up.", "The Mn ions lie on a symmetry axis and, by a rough count from the net moment, may have their d level partly filled, and no run started from a Jahn–Teller distortion that alternates from ion to ion. So r²SCAN could have missed a gap that needs such a distortion, or an order of the orbitals or charges.", "It is a half-metal, with its gap in the minority spin."]}}